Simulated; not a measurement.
{"formula": "SiAs2", "space_group": "Pbam", "property": "point defect", "of": {"defect": "Sn on As's site", "site": ["As", "4h", 0.0983, 0.6141, 0.5]}, "method": {"name": "HSE06 supercell at one k-point, with the atoms held where r²SCAN+rVV10 left them after a search in PBEsol, and corrected for its size", "program": "VASP 6.6.1, with our DFT code for the band gap and the permittivities, and pydefect 0.10.1 for the correction", "known_error": "Only two deep acceptors' levels were checked, which were 0.06 and 0.13 eV deeper than measured."}, "notes": ["Only the nearest neighbours are listed, so longer bonds may be left out.", "The remaining notes are on the crystal's structure and ground state.", "The gap in r²SCAN+rVV10 is typically 20 to 30% too narrow, by our tests."], "caution": "Some of these results are doubtful; see the notes after them.", "structure": {"cell": {"a": 10.171, "b": 15.047, "c": 3.65}, "sites": [["Si", "4g", 0.0918, 0.1462, 0], ["Si", "4h", 0.1897, 0.7641, 0.5], ["As", "4g", 0.1671, 0.2942, 0], ["As", "4g", 0.2277, 0.5449, 0], ["As", "4h", 0.0472, 0.8896, 0.5], ["As", "4h", 0.0983, 0.6141, 0.5]], "relaxed_in": "r²SCAN+rVV10", "starting_structure": "a calculated one from the Materials Project"}, "values": {"host_band_gap_eV": 1.5, "stable_charges": [0, -1], "further_charges_may_be_stable": true, "transition_levels": [{"charges": "0/-1", "above_valence_band_eV": 0.56, "below_conduction_band_eV": 0.94}]}, "ground_state": {"method": "r²SCAN+rVV10", "program": "our DFT code", "energy_above_hull_meV_per_atom": 0, "magnetic_order": "none"}, "notes_on_the_results": {"notes": ["Charges from +1 to −1 were calculated, in a supercell of 72 atoms whose images lie 10.2 Å apart. There, at one mean-value k-point, away from Γ, VASP relaxed nine defect structures with PBEsol, and then, with r²SCAN+rVV10, the best at each charge that the defect held. A relaxation stops, often at its first step in the second functional, once it is predicted to gain under 4 meV more in the first or 8 meV in the second, and that gain is counted. One that runs out of steps may have up to 50 meV left. The size correction (after Kumagai and Oba) uses a static permittivity of 9.1 to 12.5 by axis. Of three sites it is on the one that is lowest at a charge of −1, by 0.57 and 0.67 eV in PBEsol. Its other charges were started only there, and on another site its levels may differ. Of the four sites that As has, only three were calculated.", "VASP then ran HSE06 on three of the defect's structures and on the perfect cell, with the atoms held. Those are the states that were stable in r²SCAN or might become so, and the hybrid hasn't tested any other charge. The valence-band top is the perfect cell's highest level, moved by r²SCAN's step from its k-point to the true top, and the gap of 1.5 eV is HSE06's by our DFT code.", "A carrier is widely spread in the hybrid. In so small a cell its exchange with itself and the size correction then make its level too deep, so that isn't settled.", "A charge of +1 isn't counted, since its last carriers are probably the band's own, which only so small a cell holds near the defect.", "As the Fermi level rises through the gap, the defect's charge seems to go from +1 to 0, then −1. (+1/0) isn't settled, and came out 0.13 eV above the valence-band top and 1.36 eV below the conduction-band bottom. (0/−1) lies 0.56 eV above the valence-band top and 0.94 eV below the conduction-band bottom.", "Counting from the valence-band top, the study from r²SCAN+rVV10's energies, in the same gap, has (0/−1) at 0.54 eV.", "At a charge of −1, it has 1 Si at 2.70 Å and 2 As at 2.70 Å, where As had 1 Si at 2.44 Å and 2 As at 2.48 Å, and lies 0.4 Å off the site. At a charge of 0, with one unpaired electron and 42% of the atoms' spin on one Sn, it has 1 Si at 2.64 Å and 2 As at 2.67 Å, where As had 1 Si at 2.44 Å and 2 As at 2.48 Å. At a charge of +1, it has 1 Si at 2.61 Å and 2 As at 2.67 Å, where As had 1 Si at 2.44 Å and 2 As at 2.48 Å.", "At a charge of +1 a carrier has a wide orbital, which in so small a cell gains up to 0.08 eV too much by exchange with itself, so it may be bound that much less."]}, "run_times": {"this_property": ["Our DFT code, r²SCAN single point (24 atoms, 20 k-points): 8 s on 16 vCPUs (AMD EPYC).", "Our DFT code, r²SCAN single point (24 atoms, 72 k-points): 31 s on 4 vCPUs (Intel Xeon 6975P-C).", "Our DFT code, r²SCAN single point with band energies, 4 runs (24 atoms): from 23 s (20 k-points, bands at 15 k-points) to 31 s (20 k-points, bands at 7 k-points) on 4 vCPUs, summing to 1.9 min.", "Our DFT code, HSE06 single point with band energies (24 atoms, 32 k-points, bands at 2 k-points): 4.0 min on 32 vCPUs (AMD EPYC).", "Our DFT code, r²SCAN DFPT Γ-point phonons, permittivity and Born charges with their ground state (24 atoms, 40 k-points, further k-points of its own for the field's response): 4.3 min on 16 vCPUs (AMD EPYC).", "pydefect, finite-size charge corrections, 10 runs: 2 to 3 s each on 4 vCPUs, summing to 27 s.", "Its runs, timed or not, include those on the perfect crystal, and the semilocal search for the defect's structures."]}}